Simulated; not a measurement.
{"formula": "Na2Sn3I8", "space_group": "C2/m", "property": "Mössbauer parameters", "of": {"nucleus": "119Sn"}, "method": {"name": "r²SCAN+rVV10", "program": "dft", "known_error": "In our tests its isomer shifts missed 27 measured ones by 0.12 mm/s on average, and its splittings were typically a quarter off, and too large for tin(II)."}, "notes": ["The parameters are for atoms at rest. Velocities are for the γ ray of 23.87 keV. The splitting has the sign of eQVzz, for the excited level's tabulated quadrupole moment Q of −132 mb (Stone, IAEA, INDC(NDS)-0833, 2021). A site's number counts its element's sites in the structure's order.", "The isomer shift is against CaSnO₃ or SnO₂, from the density at the nucleus by a straight line that is fitted to the measured shifts of 27 sites. How well it ranks similar crystals hasn't been tested.", "Spin–orbit coupling is left out, which can move the gradients at and beside Sn and I. In our tests it moved some heavy elements' by next to nothing, and Bi's in Bi₂Se₃ by over half.", "Where the asymmetry is near 1, the signs and Vzz's axis say little.", "The remaining notes are on the crystal's structure and ground state.", "The gap of a halide in r²SCAN+rVV10 is typically 25 to 35% too narrow, by our tests.", "With spin–orbit coupling a gap in r²SCAN+rVV10 is usually too narrow, so it needn't be nearer the real one than the gap without."], "caution": "The crystal's structure or ground state is in some doubt; see the notes after the results.", "values": {"sites": {"Sn1": {"isomer_shift_mm_per_s": 4.06, "quadrupole_splitting_mm_per_s": 0.11, "Vzz_1e21_V_per_m2": -1.23, "asymmetry": 0.58, "Vzz_axis": "towards a neighbouring I"}, "Sn2": {"isomer_shift_mm_per_s": 4.04, "quadrupole_splitting_mm_per_s": 0.19, "Vzz_1e21_V_per_m2": 1.95, "asymmetry": 0.98}}, "mean_isomer_shift_mm_per_s": 4.05}, "structure": {"cell": {"a": 14.576, "b": 9.041, "c": 7.831, "beta": 90.83}, "sites": [["Na", "4i", 0.2698, 0, 0.9818], ["Sn", "2a", 0, 0, 0], ["Sn", "4h", 0, 0.2531, 0.5], ["I", "4i", 0.1327, 0, 0.3252], ["I", "4i", 0.3762, 0, 0.639], ["I", "8j", 0.1281, 0.2418, 0.8322]], "relaxed_in": "r²SCAN+rVV10", "starting_structure": "a calculated one from the Alexandria database"}, "ground_state": {"method": "r²SCAN+rVV10", "program": "dft", "energy_above_hull_meV_per_atom": 29, "magnetic_order": "none"}, "notes_on_the_results": {"notes": ["At Sn2 the asymmetry is so near 1 that the quadrupole splitting and Vzz have no sign.", "By Löwdin's projections, Sn1's valence shell holds 1.97 s and 1.70 p electrons, of which the p orbital along the axis of Vzz holds 0.58 electrons, and the two across it 0.56 each on average; Sn2's valence shell holds 1.97 s and 1.64 p electrons, of which the p orbital along the axis of Vzz holds 0.56 electrons, and the two across it 0.54 each on average. These counts move charge from anions to cations, so they compare only between sites with like neighbours, and to about 0.03 electron. In our tests an imbalance of under 0.2 electron followed the gradient poorly. In a few test crystals an s electron was worth about +3.6 mm/s of shift, and a p electron −0.4.", "The remaining notes are on the crystal's structure and ground state.", "The crystal's relaxation moved far from the starting structure."]}, "run_times": {"this_property": ["r²SCAN+rVV10 single point with electric field gradients (13 atoms, 80 k-points): 11 s on 16 vCPUs (Intel Xeon).", "r²SCAN+rVV10 single point (13 atoms, 80 k-points): 14 s on 16 vCPUs (Intel Xeon).", "Together these used 6.7 vCPU-minutes."]}}